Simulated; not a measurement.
{"formula": "TaRhCuGa", "space_group": "F-43m", "property": "spin–orbit splittings at the band edges", "method": {"name": "r²SCAN with spin–orbit coupling", "program": "dft", "known_error": "In our tests on 11 semiconductors with no atom heavier than tellurium, r²SCAN's split-off energies were typically 5% under the measured ones (in Carrier and Wei, arXiv:cond-mat/0403409), while its gaps are usually too narrow, and its spin splittings have had only one test against measurement (Sakano et al., arXiv:1205.3005)."}, "notes": ["The bands, and so the gap, were made self-consistent with spin–orbit coupling, with no atom moved.", "The remaining notes are on the crystal's structure and ground state.", "In an intermetallic compound, boride, carbide or silicide of a transition metal, the gap in r²SCAN can be too wide as well as too narrow."], "values": {"r²SCAN_gap_without_the_coupling_eV": 0.08, "r²SCAN_gap_with_the_coupling_eV": 0.0}, "structure": {"cell": {"a": 6.124}, "sites": [["Ta", "4a", 0, 0, 0], ["Rh", "4c", 0.25, 0.25, 0.25], ["Cu", "4d", 0.75, 0.75, 0.75], ["Ga", "4b", 0.5, 0.5, 0.5]], "relaxed_in": "r²SCAN", "starting_structure": "a calculated one from the Open Quantum Materials Database"}, "ground_state": {"method": "r²SCAN", "program": "dft", "energy_above_hull_meV_per_atom": 100, "magnetic_order": "none"}, "notes_on_the_results": {"notes": ["With the coupling any gap is under 0.05 eV in this functional, so there are no band edges to tell of.", "HSE06 with the coupling keeps a gap, of 0.34 eV.", "The remaining notes are on the crystal's structure and ground state.", "Spin–orbit coupling takes the ground state's density of states at the Fermi level from 0.00 to 0.05 per eV per atom."]}, "run_times": {"this_property": ["r²SCAN+SOC single point with band energies (4 atoms, 7×7×7 k-mesh, with a search for the band edges over many further k-points): 19 s on 4 vCPUs (Intel Xeon)."]}}